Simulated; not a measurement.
{"formula": "Ca2PtScO6", "space_group": "P2_1/c", "property": "relaxed structure and formation energy", "method": {"name": "r²SCAN", "program": "our DFT code", "known_error": "On oxides and halides in our tests, it missed measured formation enthalpies by 0.07 eV per atom and volumes by 1% on average. Its competing phases and elements may have used any of our builds. Put on one zero, their energies agreed within 0.13 meV per atom in nine of ten, but about one magnetic run in fifty ended in another state."}, "notes": ["A learned potential took the relaxation's first steps, and DFT finished it. No distortion of lower symmetry was looked for, except any that an order of spins or orbitals brings, so the crystal may be unstable against one.", "The values with spin–orbit coupling rest on a further run, with no atom moved and the spins started along c. All the others leave it out. In our tests on six compounds, our DFT code and VASP differed by 0.01 eV per atom on average in the coupling's effect on the formation energy.", "The hull is built from a list of measured and predicted phases of these elements, in the same method. Most of those were relaxed by a learned potential and then loosely by DFT, which in a few left the potential's cell as it was.", "In our tests the cohesive energies of 22 transition metals missed by 0.4 eV per atom on average, and a compound carries its elements' errors in proportion.", "The states at the Fermi level are averaged over about 0.1 eV.", "A label such as O1 counts that element's sites, in the structure's order.", "Our list of phases has no other structure of this formula, so none was compared.", "Without a U, r²SCAN can turn an insulating oxide or halide with moments into a metal.", "r²SCAN can give a metal moments that are too large, or that the real one lacks, and can choose the wrong order."], "caution": "Some of these results are doubtful; see the notes after them.", "values": {"formation_energy_eV_per_atom": -2.518, "energy_above_hull_meV_per_atom": 17, "cohesive_energy_eV_per_atom": 5.61, "band_gap_eV": 0.0, "states_at_fermi_level_per_eV_per_atom": 0.43, "unenhanced_sommerfeld_coefficient_mJ_per_K2_per_mol_of_atoms": 1.01, "density_g_per_cm3": 5.79, "volume_Å3_per_atom": 11.93, "magnetic_order": "ferromagnetic", "kind_of_order_is_decided_in_this_method": true, "net_moment_μB_per_formula_unit": 1.0, "formation_energy_with_spin_orbit_eV_per_atom": -2.538, "band_gap_with_spin_orbit_eV": 0.0, "dimensions_of_bonding": 3, "is_polar": false, "nearest_neighbours_Å": {"Pt–O": 1.98, "Sc–O": 2.07, "Ca–O": 2.33}, "neighbours": {"Ca": "8 O at 2.33 to 2.75 Å [1 more O at 3.21 Å]", "Pt": "6 O at 1.98 Å [PtO₆ octahedron]", "Sc": "6 O (2 at 2.07, 2 at 2.08 and 2 at 2.09 Å) [ScO₆ octahedron]", "O1": "1 Pt at 1.98 Å, 1 Sc at 2.09 Å (Pt–O–Sc 148°) and 3 Ca (1 at 2.36, 1 at 2.59 and 1 at 2.73 Å)", "O2": "1 Pt at 1.98 Å, 1 Sc at 2.08 Å (Pt–O–Sc 149°) and 3 Ca (1 at 2.35, 1 at 2.59 and 1 at 2.75 Å)", "O3": "1 Pt at 1.98 Å, 1 Sc at 2.07 Å (Pt–O–Sc 149°) and 2 Ca at 2.33 and 2.40 Å"}, "shortest_distances_of_other_pairs_Å": {"Ca–Sc": 3.17, "Ca–Pt": 3.17, "Ca–Ca": 3.81, "Pt–Sc": 3.89}, "lowest_mixture_of_other_formulas": [{"formula": "Ca5Pt3O12", "space_group": "P-62m", "share_of_atoms": 0.667, "formation_energy_eV_per_atom": -2.027, "structure_is_from": "our own calculations"}, {"formula": "CaSc2O4", "space_group": "Pnma", "share_of_atoms": 0.233, "formation_energy_eV_per_atom": -3.692, "structure_is_from": "the Materials Project"}, {"formula": "Sc2O3", "space_group": "Ia-3", "share_of_atoms": 0.083, "formation_energy_eV_per_atom": -3.857, "structure_is_from": "the Materials Project"}, {"formula": "O2", "space_group": "C2/m", "share_of_atoms": 0.017, "formation_energy_eV_per_atom": -0.028, "structure_is_from": "the Materials Project"}], "energy_above_that_mixture_meV_per_atom": 17}, "structure": {"cell": {"a": 5.45, "b": 5.619, "c": 9.486, "beta": 124.8}, "sites": [["Ca", "4e", 0.2362, 0.0551, 0.7501], ["Pt", "2a", 0, 0, 0], ["Sc", "2d", 0.5, 0, 0.5], ["O", "4e", 0.1414, 0.2094, 0.4497], ["O", "4e", 0.2432, 0.6979, 0.4502], ["O", "4e", 0.3387, 0.0307, 0.2434]], "relaxed_in": "r²SCAN", "before_relaxation": {"source": "a calculated one from the Alexandria database", "space_group": "P2_1/c", "cell": {"a": 5.508, "b": 5.68, "c": 9.582, "beta": 124.77}, "sites": [["Ca", "4e", 0.2356, 0.055, 0.7496], ["Pt", "2a", 0, 0, 0], ["Sc", "2d", 0.5, 0, 0.5], ["O", "4e", 0.1408, 0.2075, 0.4487], ["O", "4e", 0.2432, 0.6979, 0.4488], ["O", "4e", 0.3417, 0.0325, 0.244]]}}, "notes_on_the_results": {"notes": ["Through its 8 O, Ca shares faces with 1 Pt and 1 Sc, edges with 4 Ca, 2 Pt and 2 Sc, and corners with 6 Ca, 1 Pt and 1 Sc. Through its 6 O, Pt shares faces with 2 Ca, edges with 4 Ca, and corners with 2 Ca and 6 Sc. Through its 6 O, Sc shares faces with 2 Ca, edges with 4 Ca, and corners with 2 Ca and 6 Pt.", "The formation energy is relative to fcc Ca, fcc Pt, hcp Sc (ferromagnetic in r²SCAN, unlike the real metal; the moments lower that metal by about 40 meV per Sc atom) and O₂ molecules.", "Its states at the Fermi level have no value with spin–orbit coupling, since the ground state and the further runs with it and without it don't all have the same net moment, which may or may not be the coupling's doing.", "The moments vanish in a run with spin–orbit coupling, so the magnetic order that is given may exist only without it."]}, "run_times": {"relaxation_and_ground_state": ["The learned potential PET-MAD, first guess at the structure, which DFT may not use (20 atoms): 10 s on 4 vCPUs (AMD EPYC).", "Our DFT code, r²SCAN single point (20 atoms, 36 k-points, spin-polarised): 22 s on 4 vCPUs (AMD EPYC).", "Our DFT code, r²SCAN single point, 15 runs: from 5 s (20 atoms, 120 k-points, light settings) to 1.9 min (40 atoms, 252 k-points, spin-polarised) on 16 vCPUs (AMD EPYC), summing to 8.0 min.", "Our DFT code, r²SCAN relaxation, 5 runs (spin-polarised): from 33 s (20 atoms, 160 k-points, 5 steps) to 3.8 min (80 atoms, 126 k-points, 2 steps) on 16 vCPUs (AMD EPYC), summing to 12 min.", "Our DFT code, r²SCAN single point, 2 runs (spin-polarised, light settings): 40 s (40 atoms, 54 k-points) and 81 s (20 atoms, 120 k-points) on 16 vCPUs (AMD EPYC).", "Our DFT code, r²SCAN single point with band energies, 2 runs (20 atoms, 504 k-points, spin-polarised): 37 s (bands at 30 k-points) and 65 s (bands at 272 k-points) on 16 vCPUs (AMD EPYC).", "Our DFT code, r²SCAN single point with density of states (20 atoms, 72 k-points, 576-point k-mesh for the density of states, spin-polarised): 28 s on 16 vCPUs (AMD EPYC).", "Our DFT code, r²SCAN+SOC single point with density of states (20 atoms, 72 k-points, 576-point k-mesh for the density of states): 5.5 min on 16 vCPUs (AMD EPYC).", "Our DFT code, r²SCAN+SOC single point with density of states (20 atoms, 72 k-points, 576-point k-mesh for the density of states): 9.8 min on 32 vCPUs (AMD EPYC).", "Our DFT code, r²SCAN+SOC single point with density of states (20 atoms, 72 k-points, 576-point k-mesh for the density of states): 4.8 min on 16 vCPUs (Intel Xeon).", "Together these used 14 vCPU-hours."]}}